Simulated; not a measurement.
{"material": "amorphous Ta₆₂Zr₂₇Si₆Ba₅ oxide", "nominal_atomic_percent": {"Ba": 1.53, "O": 69.33, "Si": 1.84, "Ta": 19.02, "Zr": 8.28}, "how_its_cells_were_made": "The learned potential PET-MAD-S 1.6 cooled 6 melts of about 100 atoms (starting temperature 4100 to 4500 K) at 91 to 98 K/ps, with its pressure corrected to DFT's, to 45% of their starting temperature, and then to 300 K in a few ps. VASP, in r²SCAN+rVV10 without spin, then relaxed each glass's atoms and volume at 0 K. Springs kept the hot anions from pairing. So fast a quench leaves more disorder than a real glass has, and the composition may really crystallise or unmix.", "cell": "Number 3 of 6. One cell's values scatter about the glass's.", "atoms_in_the_cell": {"Ba": 2, "O": 67, "Si": 2, "Ta": 18, "Zr": 8}, "structure": {"method": "A learned potential's quench, last relaxed in r²SCAN+rVV10 by our DFT code.", "cubic_cell_side_angstrom": 11.014, "positions_angstrom": {"Ba": [[7.27, 2.8, 7.1], [9.26, 0.92, 3.81]], "O": [[1.11, 1.22, 7.68], [2.68, 2.81, 6.65], [5.58, 2.18, 10.96], [2.08, 0.58, 0.59], [6.63, 4.56, 2.44], [9.42, 10.42, 8.01], [1.11, 6.47, 5.85], [4.31, 6.9, 7.72], [5.48, 8.19, 5.92], [5.17, 9.48, 3.33], [3.78, 6.21, 5.1], [6.82, 10.8, 4.67], [8.77, 9.29, 10.51], [3.18, 8.76, 9.14], [4.66, 4.89, 9.74], [9.76, 1.95, 6.29], [7.15, 10.13, 1.66], [5.03, 4.2, 6.18], [0.27, 4.03, 7.59], [5.16, 7.47, 0.07], [8.75, 8.66, 4.61], [3.83, 9.68, 0.84], [3.3, 3.46, 4.22], [9.71, 5.73, 9.31], [9.02, 5.53, 2.21], [9.85, 9.6, 2.27], [1.18, 8.92, 0.5], [1.63, 2.76, 2.38], [2.15, 3.22, 10.28], [4.16, 3.66, 1.23], [10.04, 2.55, 1.74], [4.42, 2.36, 8.56], [7.46, 1.87, 1.58], [6.16, 10.04, 10.29], [1.57, 10.05, 2.94], [10.34, 0.48, 0.49], [5.12, 0.86, 2.09], [4.54, 10.58, 7.28], [7.39, 7.69, 2.5], [7.76, 6.7, 10.55], [2.7, 8.66, 5.09], [9.98, 7.47, 0.85], [1.04, 1.16, 4.93], [1.79, 5.3, 3.18], [7.92, 0.86, 10.28], [3.46, 10.98, 4.19], [2.2, 10.4, 6.76], [8.15, 3.59, 4.69], [6.94, 0.39, 7.74], [9.15, 7.11, 7.12], [0.62, 10.27, 9.58], [10.53, 2.69, 10.09], [0.65, 3.64, 4.77], [8.3, 4.0, 10.97], [6.67, 6.3, 4.79], [5.76, 2.44, 3.79], [6.81, 5.68, 7.62], [4.64, 1.63, 5.8], [10.89, 9.89, 5.59], [0.04, 4.88, 0.38], [9.39, 6.22, 4.53], [0.49, 8.49, 7.57], [3.05, 0.39, 9.3], [0.4, 7.78, 3.81], [2.03, 6.01, 9.64], [7.26, 8.44, 8.47], [3.07, 7.62, 2.67]], "Si": [[1.79, 3.74, 3.62], [3.93, 3.12, 5.64]], "Ta": [[9.38, 5.66, 0.32], [9.03, 2.28, 0.21], [2.42, 10.04, 10.54], [6.4, 0.39, 0.59], [0.26, 10.32, 7.75], [0.44, 2.61, 6.39], [3.38, 9.4, 2.64], [5.25, 0.59, 4.08], [7.71, 10.31, 8.89], [3.32, 1.04, 7.61], [7.95, 5.14, 3.84], [10.37, 9.61, 0.49], [1.54, 10.43, 4.79], [8.07, 6.71, 8.53], [5.29, 6.16, 6.19], [4.08, 3.26, 10.26], [5.77, 3.0, 1.96], [2.08, 6.81, 4.29]], "Zr": [[0.63, 4.65, 9.44], [10.54, 7.73, 5.85], [3.82, 6.82, 9.71], [0.9, 2.13, 0.68], [9.58, 7.62, 2.89], [6.87, 8.27, 0.52], [6.8, 8.62, 4.32], [3.71, 8.87, 6.98]]}}, "density": {"method": "The volume that VASP's r²SCAN+rVV10 gave after the learned potential's quench.", "known_error": "It was 4% from the measured density (root mean square) in 45 oxide glasses and dense films.", "g_per_cm3": 6.7}, "thermal_conductivity": {"method": "Calculated by the harmonic theory of Allen and Feldman, in r²SCAN+rVV10 without spin, by our plane-wave PAW DFT code. That relaxed the cell's atoms again at its volume, to 0.003 eV/Å, and found its force constants by perturbation theory, at 500 eV and Γ. They were interpolated to 4×4×4 wavevectors, with the long-ranged forces of the Born charges. A mode's diffusivity sums its couplings to the others by the heat flux, and we gave that sum's delta function a Gaussian's standard deviation of 1.1 meV, which is four spacings of the lower half of the modes. The modes have Bose–Einstein statistics, and the structure is frozen at every temperature. Anharmonicity, the long free paths of sound waves, any electrons' heat and a film's interfaces are left out.", "known_error": "It usually reads low, and it failed its check on films. For about 55 bulk oxide glasses at room temperature, it gave a median 0.8 of the measured value, and 0.65 to 1.1 for eight in ten. About a quarter of those were measured as diffusivities, which we multiplied by our own heat capacities. For 19 oxide and nitride films the median was 0.8 too, but that range was 0.5 to 1.6, and it predicted the changes between one laboratory's films no better than assuming none. In–Zn and In–Ga–Zn oxides read 0.45 to 0.75, and no oxide of Hf or Zr could be checked. Other temperatures are nearly unchecked, and the cold values can be much lower still, as Si₃N₄'s was at 100 K.", "at_300_k_w_per_m_k": 0.655, "along_x_y_and_z_at_300_k_w_per_m_k": [0.657, 0.693, 0.615], "by_temperature_w_per_m_k": {"100 K": 0.327, "150 K": 0.447, "200 K": 0.538, "250 K": 0.605, "300 K": 0.655, "400 K": 0.72, "500 K": 0.758, "600 K": 0.782}}, "dielectric_response": {"method": "Perturbation theory in r²SCAN+rVV10 by our DFT code, on a shifted 2×2×2 mesh, with the ions' part from the harmonic modes at Γ. One soft mode can dominate that part in a cell.", "known_error": "These weren't themselves checked against measurements. In 356 oxide cells both constants were a median 2% above those of a method in VASP, whose static constant erred by about 25% against measured oxides. That one was 1.6 to 1.8 times too high for five of nine films with much La or Zr, and only 0.4 to 0.6 of the four highest measured constants, those of Nb₂O₅, SrTa₂O₆, LaLuO₃ and a bismuth borate.", "electronic_dielectric_constant": 4.1, "static_dielectric_constant": 17.8, "mean_born_charges_e": {"Ba": 3.0, "O": -2.37, "Si": 3.93, "Ta": 5.76, "Zr": 5.19}}, "run_times": ["r²SCAN+rVV10 relaxation, perturbation theory with a field and Allen–Feldman sums in our DFT code (97 atoms): 548 s on 16 vCPUs (AMD EPYC)."]}